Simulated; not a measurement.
{"material": "amorphous In₃₈Al₂₉Sn₁₇Ga₁₆ oxide", "family": "amorphous oxide semiconductors", "design": {"base": "In", "second": "Sn", "second_percent": 17, "third": "Al", "third_percent": 29, "fourth": "Ga", "fourth_percent": 16}, "nominal_atomic_percent": {"Al": 11.22, "Ga": 6.19, "In": 14.7, "O": 61.32, "Sn": 6.58}, "method": "One cell of this glass, which learned potentials quenched from the melt and DFT then relaxed. One cell's values scatter about the glass's. Springs kept the hot anions from pairing. So fast a quench leaves more disorder than a real glass has, and the composition may really crystallise or unmix. VASP then calculated the cells in r²SCAN+rVV10 at one k-point, without spin. A cell counts as relaxed if no force is over 0.15 eV/Å. A learned potential proposes how the ions follow a strain or a field, and directions in which it slides are pinned. That can leave one cell's modulus a fifth too high. The moduli are Voigt's averages, an upper bound. Neighbours are counted within 1.32 times the cation's usual distance to its three nearest anions, and their means are over the cations. The mean bond length averages each kind of bond's median. The formation energy is from the elements' crystals and molecules, whose runs had their own cutoff and k-meshes, with no correction. The electrons' responses are plain r²SCAN's. The spectrum is of independent electrons on a finer mesh, with the empty bands raised by HSE06's shift. Tauc's line is fitted where α is 30,000 to 200,000 per cm, and no gap is given where it ends well below the cells' lowest transitions. The index is at 633 nm, from ε∞ in a finite field, with that spectrum's dispersion.", "check_against_measurements": {"summary": "Against measurements on dense films and bulk glasses of oxides and oxynitrides, this method's mean error, and its root-mean-square error in a change, were: density 1% low and 5% (45 cases); Young's modulus 18% low and 21% (29 cases); index 1% high and 3% (34 cases); dielectric constant κ 3% low and 37% (76 cases); Tauc gap 13% low and 23% (31 cases, and 1 with no value). Over amorphous materials of all sorts, they were 1% high and 2% for 50 bond lengths, and 1% high and 13% for 53 coordination numbers. No formation energy or thermal conductivity was compared.", "properties": {"density": {"bar": "met", "least_change_taken_as_resolved": "12%"}, "Young's modulus": {"bar": "missed, with an error in a change of 21% (23% among films), against a bar of 11% and 64% for predicting no change", "least_change_taken_as_resolved": "26%"}, "refractive index": {"bar": "missed, with an error in a change of 4.1% among films, against a bar of 3.5% and 19% for predicting no change", "least_change_taken_as_resolved": "7%"}, "dielectric constant κ": {"bar": "missed, with an error in a change of 37% (45% among films), against a bar of 15% and 90% for predicting no change", "least_change_taken_as_resolved": "57%"}, "mean bond length": {"bar": "missed, with an error in a change of 2.7% among films, against a bar of 2% and 22% for predicting no change", "least_change_taken_as_resolved": "4%"}, "mean coordination number": {"bar": "missed, with an error in a change of 13% (15% among films), against a bar of 10% and 69% for predicting no change", "least_change_taken_as_resolved": "17%"}}}, "atoms_in_the_cell": {"Al": 11, "Ga": 6, "In": 15, "O": 60, "Sn": 6}, "density_g_per_cm3": 5.692, "youngs_modulus_gpa": 114.426, "mean_coordination": 5.079, "mean_bond_length_angstrom": 2.006, "formation_energy_ev_per_atom": -2.203, "bulk_modulus_gpa": 97.775, "shear_modulus_gpa": 43.843, "failures": [], "structure_from_the_learned_potential": {"cubic_cell_side_angstrom": 10.63, "positions_angstrom": {"Al": [[8.398, 4.221, 2.017], [7.5, 8.112, 5.75], [5.479, 6.115, 3.899], [1.145, 6.888, 6.065], [3.347, 2.161, 6.918], [7.817, 0.524, 3.429], [7.031, 5.617, 6.546], [5.778, 3.004, 3.355], [5.952, 3.063, 8.352], [1.578, 0.754, 10.525], [9.695, 0.259, 8.456]], "Ga": [[10.097, 2.486, 9.844], [3.146, 8.328, 0.459], [5.032, 8.183, 7.224], [2.938, 1.46, 3.862], [0.878, 6.037, 9.884], [0.365, 1.501, 6.197]], "In": [[4.292, 0.365, 9.618], [7.99, 7.714, 2.731], [0.599, 4.259, 7.185], [7.107, 2.162, 0.258], [2.383, 3.526, 0.938], [6.237, 8.234, 10.471], [3.634, 5.358, 7.76], [9.779, 4.919, 4.391], [9.572, 7.988, 8.122], [2.953, 4.57, 4.202], [0.163, 1.72, 2.626], [2.049, 9.576, 7.756], [10.332, 9.717, 4.674], [6.674, 0.082, 7.522], [3.128, 8.463, 4.34]], "O": [[0.351, 10.32, 6.813], [8.788, 1.163, 9.981], [5.353, 6.35, 7.341], [9.72, 6.498, 9.576], [2.688, 8.033, 2.267], [0.965, 7.686, 7.666], [3.345, 8.383, 6.583], [4.736, 9.645, 0.792], [8.811, 8.301, 4.638], [0.923, 10.564, 1.301], [6.045, 1.369, 9.219], [5.805, 3.739, 10.096], [1.958, 4.976, 8.872], [7.139, 4.443, 7.969], [6.048, 6.684, 2.32], [1.115, 5.619, 3.691], [4.462, 7.045, 10.496], [2.568, 9.79, 9.832], [1.482, 7.533, 0.101], [1.061, 0.813, 4.422], [6.642, 3.86, 2.01], [4.319, 3.391, 7.758], [2.022, 2.867, 2.969], [10.125, 9.429, 9.571], [0.885, 5.141, 0.907], [10.174, 8.074, 2.175], [4.558, 1.851, 2.736], [7.918, 8.786, 0.883], [1.141, 8.184, 4.857], [7.033, 6.223, 10.436], [6.583, 2.058, 6.908], [5.515, 9.219, 8.751], [3.622, 0.547, 7.576], [6.167, 9.175, 6.161], [0.624, 2.4, 0.637], [2.272, 5.427, 6.167], [8.47, 9.76, 7.688], [3.788, 4.793, 1.676], [10.314, 5.902, 6.186], [5.125, 4.404, 4.168], [7.884, 4.414, 5.473], [9.385, 1.69, 7.337], [8.784, 5.759, 2.726], [6.667, 6.688, 5.048], [8.804, 0.595, 4.976], [3.073, 1.714, 0.024], [3.883, 6.596, 4.327], [3.5, 2.535, 5.219], [9.354, 0.067, 2.591], [6.734, 9.647, 3.465], [6.915, 0.889, 1.791], [9.357, 3.166, 2.992], [6.967, 1.995, 4.15], [10.271, 3.149, 5.5], [8.615, 3.766, 0.31], [0.584, 1.079, 9.111], [3.689, 10.342, 3.771], [7.93, 7.07, 7.182], [9.952, 3.987, 8.799], [1.646, 2.482, 7.117]], "Sn": [[5.466, 5.327, 0.795], [9.814, 9.604, 0.892], [8.228, 2.436, 5.776], [1.089, 6.81, 2.069], [8.338, 5.087, 9.432], [5.249, 10.581, 2.491]]}}, "structure_relaxed_by_dft": {"cubic_cell_side_angstrom": 10.623, "positions_angstrom": {"Al": [[8.391, 4.222, 2.005], [7.494, 8.109, 5.752], [5.475, 6.112, 3.888], [1.173, 6.883, 6.091], [3.351, 2.165, 6.913], [7.821, 0.529, 3.413], [7.016, 5.61, 6.534], [5.782, 3.004, 3.336], [5.941, 3.07, 8.333], [1.572, 0.757, 10.523], [9.671, 0.257, 8.464]], "Ga": [[10.086, 2.494, 9.832], [3.133, 8.331, 0.455], [5.025, 8.169, 7.223], [2.938, 1.461, 3.854], [0.867, 6.043, 9.874], [0.36, 1.488, 6.2]], "In": [[4.293, 0.369, 9.617], [7.977, 7.71, 2.737], [0.618, 4.253, 7.178], [7.095, 2.167, 0.25], [2.366, 3.538, 0.919], [6.236, 8.224, 10.461], [3.639, 5.373, 7.825], [9.772, 4.928, 4.399], [9.576, 7.982, 8.099], [2.956, 4.565, 4.221], [0.164, 1.724, 2.636], [2.044, 9.574, 7.759], [10.336, 9.698, 4.665], [6.658, 0.086, 7.51], [3.132, 8.458, 4.34]], "O": [[0.336, 10.286, 6.813], [8.772, 1.162, 9.969], [5.355, 6.329, 7.315], [9.699, 6.513, 9.577], [2.699, 8.021, 2.272], [0.99, 7.652, 7.709], [3.329, 8.367, 6.588], [4.738, 9.63, 0.793], [8.805, 8.302, 4.645], [0.947, 10.541, 1.309], [6.036, 1.382, 9.204], [5.781, 3.748, 10.076], [1.972, 4.937, 8.922], [7.135, 4.433, 7.955], [6.031, 6.681, 2.302], [1.12, 5.608, 3.704], [4.435, 7.035, 10.436], [2.565, 9.79, 9.826], [1.456, 7.542, 0.115], [1.072, 0.798, 4.424], [6.636, 3.858, 1.986], [4.313, 3.402, 7.739], [2.017, 2.874, 2.96], [10.104, 9.416, 9.564], [0.862, 5.136, 0.914], [10.181, 8.072, 2.212], [4.557, 1.854, 2.725], [7.922, 8.768, 0.881], [1.152, 8.174, 4.879], [7.019, 6.219, 10.414], [6.574, 2.06, 6.893], [5.512, 9.216, 8.747], [3.637, 0.545, 7.561], [6.153, 9.171, 6.148], [0.62, 2.38, 0.638], [2.292, 5.422, 6.2], [8.453, 9.75, 7.679], [3.77, 4.806, 1.669], [10.318, 5.913, 6.195], [5.133, 4.399, 4.155], [7.883, 4.418, 5.47], [9.372, 1.691, 7.338], [8.769, 5.759, 2.728], [6.668, 6.691, 5.029], [8.822, 0.61, 4.953], [3.071, 1.717, 0.024], [3.882, 6.589, 4.334], [3.489, 2.548, 5.216], [9.353, 0.072, 2.572], [6.738, 9.637, 3.455], [6.908, 0.893, 1.783], [9.34, 3.162, 2.983], [6.964, 1.991, 4.141], [10.276, 3.15, 5.489], [8.611, 3.772, 0.294], [0.582, 1.063, 9.099], [3.7, 10.334, 3.776], [7.92, 7.058, 7.179], [9.953, 4.003, 8.78], [1.648, 2.466, 7.126]], "Sn": [[5.444, 5.328, 0.775], [9.83, 9.574, 0.896], [8.223, 2.438, 5.766], [1.096, 6.795, 2.081], [8.332, 5.097, 9.408], [5.249, 10.575, 2.488]]}}, "run_times": ["melt and quench on the learned potential PET-MAD-S 1.6 (with VASP's single points, to correct its pressure), 6 runs (98 to 101 atoms): 2,648 to 4,648 s each on 16 vCPUs (AMD EPYC).", "r²SCAN+rVV10 relaxation in VASP, 6 runs (98 to 101 atoms): 680 to 4,063 s each on 16 vCPUs (AMD EPYC, Intel Xeon).", "r²SCAN response to a field in VASP, 4 runs (98 to 101 atoms): 2,141 to 3,274 s each on 16 vCPUs (AMD EPYC).", "r²SCAN+rVV10 force constants in VASP, 4 runs (98 to 101 atoms): 1,571 to 1,778 s each on 16 vCPUs (AMD EPYC).", "r²SCAN+rVV10 elastic constants in VASP, 6 runs (98 to 101 atoms): 1,661 to 3,698 s each on 16 vCPUs (AMD EPYC, Intel Xeon).", "HSE06 levels in VASP, 4 runs (98 to 101 atoms): 292 to 411 s each on 16 vCPUs (AMD EPYC, Intel Xeon).", "r²SCAN optical spectrum in VASP, 4 runs (98 to 101 atoms): 1,092 to 1,837 s each on 16 vCPUs (AMD EPYC, Intel Xeon)."]}